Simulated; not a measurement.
{"formula": "Tl2PbRuF8", "space_group": "P2/m", "property": "magnetic ground state among collinear orders", "method": {"name": "r²SCAN", "program": "dft", "known_error": "On insulators without a U in our tests, it told rightly whether a magnet has a net moment or is an antiferromagnet in 124 of 135, missed measured ordered moments by 0.4 μB on average, and gave an order to 9 of 22 that really have none. Its competing phases and elements may have used any of our builds. Put on one zero, their energies agreed within 0.13 meV per atom in nine of ten, but about one magnetic run in fifty ended in another state."}, "notes": ["The moments are spins alone, and a site's is that within a sphere whose radius is about 0.4 of its atom's shortest bond. That holds only a third to three quarters of a 4d or 5d ion's spin.", "A label such as F2 counts that element's sites, in the structure's order.", "The values with spin–orbit coupling rest on a further run, with no atom moved and the spins started along c. All the others leave it out.", "The magnetic orders were compared without spin–orbit coupling, which is strong on Ru, and can change which is lowest."], "caution": "Some of these results are doubtful; see the notes after them.", "values": {"magnetic_order": "antiferromagnetic", "kind_of_order_is_decided_in_this_method": true, "net_moment_μB_per_formula_unit": 0.0, "site_moments_μB": {"Ru": [1.13, -1.13], "F2": [0.12, -0.12]}, "with_spin_orbit": {"sizes_of_spin_moments_μB": {"Ru": 1.12}}, "without_it_on_the_same_k_points": {"sizes_of_spin_moments_μB": {"Ru": 1.13}}, "list_of_orders": [{"order": "the ground state's order (spins opposed in all of the Ru–Ru pairs at 4.40 Å, none at 6.39 Å and none at 7.60 Å)", "energy_meV_per_magnetic_atom": -3.0}, {"order": "spins opposed in all of the Ru–Ru pairs at 4.40 Å, none at 6.39 Å and all at 7.60 Å", "energy_meV_per_magnetic_atom": -3.0}, {"order": "spins opposed in none of the Ru–Ru pairs at 4.40 Å, all at 6.39 Å and none at 7.60 Å", "energy_meV_per_magnetic_atom": -2.0}, {"order": "spins opposed in none of the Ru–Ru pairs at 4.40 Å, all at 6.39 Å and all at 7.60 Å", "energy_meV_per_magnetic_atom": -1.9}, {"order": "parallel spins", "energy_meV_per_magnetic_atom": 0}]}, "structure": {"cell": {"a": 4.4, "b": 7.603, "c": 6.395, "beta": 95.5}, "sites": [["Tl", "2i", 0, 0.2579, 0], ["Pb", "1g", 0.5, 0, 0.5], ["Ru", "1h", 0.5, 0.5, 0.5], ["F", "2m", 0.0147, 0, 0.2713], ["F", "2n", 0.1288, 0.5, 0.3313], ["F", "4o", 0.3996, 0.3037, 0.6819]], "relaxed_in": "r²SCAN", "starting_structure": "a calculated one from the Alexandria database"}, "ground_state": {"method": "r²SCAN", "program": "dft", "energy_above_hull_meV_per_atom": 82}, "notes_on_the_results": {"notes": ["By their coarse meshes of k-points, the list's energies can be several meV off.", "The crystal's relaxation moved far from the starting structure.", "Spins are opposed in all of the Ru–Ru pairs at 4.40 Å. The spins form alternating (100) layers, 4.4 Å apart.", "This is the lowest state found from 13 collinear starts. The list's distances and energies, per Ru, are from rougher runs with fewer k-points, on the structure relaxed from parallel spins. With the two compared states relaxed and with the full k-points, this state lies 3.1 meV per Ru below parallel spins. The list leaves out further states, from −1.2 up.", "Without a U, the gap in r²SCAN of a compound with moments on an open d shell can be several times too narrow."]}}